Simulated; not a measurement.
{"formula": "Cs4PbO4", "space_group": "P2_1/c", "property": "orbital make-up of the electronic states", "method": {"name": "r²SCAN+rVV10, with Löwdin's projections of the states", "program": "our DFT code", "known_error": "In our tests on 61 crystals, our DFT code and VASP agreed within 0.05 eV on a centre and 1 point on a share nine times in ten, but another choice of orbitals often changes a share by 10 to 60% of itself, and typically moves a centre by 0.1 eV, or by 0.3 for an early metal's d and 0.7 for a metal's p."}, "notes": ["Our DFT code projects the states on free atoms' orbitals, made orthogonal by Löwdin's method, and our own script averages over energy, so counts and shares are approximate.", "A shell's centre is the mean energy of the middle 80% of its filled states, over all its element's atoms, and its marks are the means around their 10% and 90% points. Its count includes its share of the bonds, so a formally empty shell has one too.", "What a shell has below the lowest energy that is counted, as in the 2s bands of N, O and F, is left out, so its count can be short.", "Energies are from the valence-band top, and states are counted down to −12 eV, or −17 for Cs 5p and Pb 6s. A shell may have gaps between its marks, so its centre is a mean and needn't be a level. Weight in a distant band can pull a mark far out, and the centre too.", "The shares of the highest filled and the lowest empty state are means over any states that are degenerate with them. Those within 0.3 eV can differ, since a flatter band nearby can outweigh that state.", "The empty d shell of Cs isn't projected on, so the other atoms' shares take in part of that weight.", "These states are calculated without spin–orbit coupling, which would split Cs 5p and Pb 6p.", "The remaining notes are on the crystal's structure and ground state.", "The gap in r²SCAN+rVV10 is typically 20 to 30% too narrow, by our tests."], "caution": "Some of these results are doubtful; see the notes after them.", "structure": {"cell": {"a": 7.188, "b": 19.762, "c": 7.1, "beta": 112.11}, "sites": [["Cs", "4e", 0.1475, 0.0831, 0.2171], ["Cs", "4e", 0.2033, 0.2167, 0.6779], ["Cs", "4e", 0.2865, 0.0156, 0.7478], ["Cs", "4e", 0.3193, 0.6883, 0.3287], ["Pb", "4e", 0.2432, 0.623, 0.8051], ["O", "4e", 0.0654, 0.6945, 0.5968], ["O", "4e", 0.076, 0.5942, -0.0221], ["O", "4e", 0.2827, 0.5481, 0.6177], ["O", "4e", 0.4894, 0.1666, 0.4999]], "relaxed_in": "r²SCAN+rVV10", "starting_structure": "a measured one from the Crystallography Open Database"}, "values": {"filled_shells": {"Cs 5p": {"electrons_per_atom": 5.9, "centre_eV": -7.47, "lower_mark_eV": -8.2, "upper_mark_eV": -6.9}, "Pb 6s": {"electrons_per_atom": 1.2, "centre_eV": -7.07, "lower_mark_eV": -16.9, "upper_mark_eV": -5.7}, "Pb 6p": {"electrons_per_atom": 1.1, "centre_eV": -1.9, "lower_mark_eV": -4.1, "upper_mark_eV": -1.7}, "O 2p": {"electrons_per_atom": 5.1, "centre_eV": -0.76, "lower_mark_eV": -2.9, "upper_mark_eV": -0.2}}, "shares_within_0.3_eV_of_the_valence_band_top_percent": {"O 2p": 93, "the rest": 7}, "shares_within_0.3_eV_of_the_conduction_band_bottom_percent": {"O 2p": 35, "Pb 6s": 12, "the rest": 52}, "shares_of_the_highest_filled_state_percent": {"O 2p": 93, "the rest": 7}, "shares_of_the_lowest_empty_state_percent": {"O 2p": 31, "Pb 6s": 10, "the rest": 59}}, "ground_state": {"method": "r²SCAN+rVV10", "program": "our DFT code", "energy_above_hull_meV_per_atom": 0, "magnetic_order": "none"}, "notes_on_the_results": {"notes": ["The highest energy at which Cs 5p holds most of the states is −6.79 eV, and the next band begins 0.85 eV above that.", "The rest of the states lies in shells that aren't named, such as most elements' outer s, or in no orbital, as between the atoms. At the conduction-band bottom it is so large that the named shells are a poor description. Most metals' empty p shells aren't projected on, so their neighbours' counts and shares take in part of that weight."]}, "run_times": {"this_property": ["Our DFT code, r²SCAN+rVV10 single point with density of states (36 atoms, 48 k-points, 243-point k-mesh for the density of states): 3.2 min on 16 vCPUs (AMD EPYC)."]}}